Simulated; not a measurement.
{"formula": "SrMn3P2", "space_group": "C2/m", "property": "magnetic ground state among collinear orders", "method": {"name": "r²SCAN", "program": "dft", "known_error": "On metals of V to Ni other than oxides and halides in our tests, it told rightly whether a magnet has a net moment or is an antiferromagnet in 82 of 96, made strong magnets' net moments 14% too large on average, and gave moments to 13 of 22 that have no magnetic order. Its competing phases and elements may have used any of our builds. Put on one zero, their energies agreed within 0.13 meV per atom in nine of ten, but about one magnetic run in fifty ended in another state."}, "notes": ["The moments are spins alone, and a site's is that within a sphere whose radius is about 0.4 of its atom's shortest bond.", "A label such as Mn1 counts that element's sites, in the structure's order.", "Plain r²SCAN's moments in the antiferromagnetic metals that we tested were about right where the measured ones are large, but 1 to 2 μB too high where those are about 2 μB or less. Plain r²SCAN also gives moments, small or large, to many metals that have no magnetic order.", "r²SCAN's large moments on Mn made several metals' volumes over 5% too large in our tests."], "caution": "Some of these results are doubtful; see the notes after them.", "structure": {"cell": {"a": 15.38, "b": 3.851, "c": 8.391, "beta": 117.41}, "sites": [["Sr", "4i", 0.1367, 0, 0.0765], ["Mn", "4i", 0.0415, 0, 0.394], ["Mn", "4i", 0.3175, 0, 0.5443], ["Mn", "4i", 0.4057, 0, 0.3406], ["P", "4i", 0.2004, 0, 0.6629], ["P", "4i", 0.4821, 0, 0.7846]], "relaxed_in": "r²SCAN", "starting_structure": "a calculated one from the Alexandria database"}, "values": {"magnetic_order": "antiferromagnetic", "kind_of_order_is_decided_in_this_method": true, "net_moment_μB_per_formula_unit": 0.0, "site_moments_μB": {"Mn1": [3.23, -3.23], "Mn2": [3.25, -3.25], "Mn3": [3.54, -3.54]}, "list_of_orders": [{"order": "the ground state's order (spins opposed in all of the Mn1–Mn1 pairs at 2.61 Å, all of the Mn2–Mn3 pairs at 2.64 Å, none of the Mn1–Mn3 pairs at 2.71 Å, none of the Mn2–Mn2 pairs at 2.71 Å and none of the Mn3–Mn3 pairs at 5.83 Å)", "energy_meV_per_magnetic_atom": -42}, {"order": "spins opposed in all of the Mn1–Mn1 pairs at 2.61 Å, all of the Mn2–Mn3 pairs at 2.64 Å, none of the Mn1–Mn3 pairs at 2.71 Å, none of the Mn2–Mn2 pairs at 2.71 Å and all of the Mn3–Mn3 pairs at 5.83 Å", "energy_meV_per_magnetic_atom": -36}, {"order": "spins opposed in none of the Mn1–Mn1 pairs at 2.61 Å, none of the Mn2–Mn3 pairs at 2.64 Å, all of the Mn1–Mn3 pairs at 2.71 Å, all of the Mn2–Mn2 pairs at 2.71 Å and none of the Mn3–Mn3 pairs at 5.83 Å", "energy_meV_per_magnetic_atom": -25}, {"order": "spins opposed in none of the Mn1–Mn1 pairs at 2.61 Å, none of the Mn2–Mn3 pairs at 2.64 Å, all of the Mn1–Mn3 pairs at 2.71 Å, none of the Mn2–Mn2 pairs at 2.71 Å and none of the Mn3–Mn3 pairs at 5.83 Å", "energy_meV_per_magnetic_atom": 0}]}, "ground_state": {"method": "r²SCAN", "program": "dft", "energy_above_hull_meV_per_atom": 127}, "notes_on_the_results": {"notes": ["By their coarse meshes of k-points, the list's energies can be several meV off.", "Spins are opposed in all of the Mn1–Mn1 pairs at 2.62 Å and in all of the Mn2–Mn3 pairs at 2.63 Å.", "This is the lowest state found from 51 collinear starts. The list's distances and energies, per Mn, are from rougher runs with fewer k-points, on the structure relaxed from parallel spins. With the two compared states relaxed and with the full k-points, this state lies 56 meV per Mn below the state that parallel spins led to. Some spins of a parallel start turned over by themselves, so there is no relaxed parallel state to compare with. The list leaves out further states, from −20 up."]}}